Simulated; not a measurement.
{"material": "amorphous Ge₄₈S₃₇Se₁₅", "family": "infrared chalcogenide glasses", "design": {"base": "Ge", "second": "S", "second_percent": 37, "third": "Se", "third_percent": 15, "fourth": null, "fourth_percent": 0}, "nominal_atomic_percent": {"Ge": 48.0, "S": 37.0, "Se": 15.0}, "method": "One cell of this glass, which learned potentials quenched from the melt and DFT then relaxed. One cell's values scatter about the glass's. The melts were cooled under a load, which was chosen to bring six trial glasses near their measured densities. So fast a quench leaves more disorder than a real glass has, and the composition may really crystallise or unmix. VASP then calculated the cells in r²SCAN+rVV10 at one k-point, without spin. A cell counts as relaxed if no force is over 0.15 eV/Å. A learned potential proposes how the ions follow a strain or a field, and directions in which it slides are pinned. That can leave one cell's modulus a fifth too high. The moduli are Voigt's averages, an upper bound. Neighbours are counted within 0.4 Å of the sum of their covalent radii but not across four-membered rings, and their means are over the atoms. The mean bond length averages each kind of bond's median. The formation energy is from the elements' crystals and molecules, whose runs had their own cutoff and k-meshes, with no correction. The electrons' responses are plain r²SCAN's. The spectrum is of independent electrons on a finer mesh, with the empty bands raised by HSE06's shift. Tauc's line is fitted where α is 100,000 to 400,000 per cm. The index is at 1550 nm, from that spectrum alone. The index leaves out the defects' absorption, below the Tauc gap or under 0.25 eV in r²SCAN. A nearly gapless cell's index can be a fifth from the others'.", "check_against_measurements": {"summary": "Against measurements on chalcogenide films and glasses, this method's mean error, and its root-mean-square error in a change, were: density 3% low and 4% (32 cases, and 1 with no value); Young's modulus 14% low and 20% (32 cases); index 7% high and 11% (18 cases); dielectric constant κ 4% high and 24% (8 cases, and 2 with no value); Tauc gap 22% low and 29% (27 cases). Over amorphous materials of all sorts, they were 1% high and 2% for 50 bond lengths, and 1% high and 13% for 53 coordination numbers. Between like materials the Tauc gap did no better than predicting no change. There were too few cases to judge dielectric constant κ. No formation energy or thermal conductivity was compared.", "properties": {"density": {"bar": "met", "least_change_taken_as_resolved": "10%"}, "Young's modulus": {"bar": "missed, with an error in a change of 20%, against a bar of 13% and 44% for predicting no change", "least_change_taken_as_resolved": "22%"}, "refractive index": {"bar": "missed, with an error in a change of 11%, against a bar of 3.5% and 22% for predicting no change", "least_change_taken_as_resolved": "13%"}, "mean bond length": {"bar": "missed, with an error in a change of 2.7% among films, against a bar of 2% and 22% for predicting no change", "least_change_taken_as_resolved": "4%"}, "mean coordination number": {"bar": "missed, with an error in a change of 13% (15% among films), against a bar of 10% and 69% for predicting no change", "least_change_taken_as_resolved": "17%"}}, "failed": {"Tauc gap, between like materials": "an error in a change of 29%, against a bar of 9% and 24% for predicting no change"}}, "atoms_in_the_cell": {"Ge": 48, "S": 37, "Se": 15}, "density_g_per_cm3": 3.927, "youngs_modulus_gpa": 37.224, "mean_coordination": 2.96, "mean_bond_length_angstrom": 2.371, "formation_energy_ev_per_atom": -0.164, "static_dielectric_constant": 15.978, "refractive_index": 3.149, "tauc_gap_ev": 0.74, "bulk_modulus_gpa": 23.999, "shear_modulus_gpa": 14.991, "electronic_dielectric_constant": 9.224, "hse06_gap_between_levels_at_gamma_ev": 1.215, "failures": [], "structure_from_the_learned_potential": {"cubic_cell_side_angstrom": 13.527, "positions_angstrom": {"Ge": [[13.205, 9.616, 7.665], [8.851, 0.659, 3.769], [7.069, 0.63, 6.759], [3.159, 9.647, 1.219], [7.389, 7.135, 6.835], [6.979, 11.253, 2.758], [0.497, 5.632, 3.569], [0.857, 4.804, 11.113], [3.862, 2.793, 11.601], [6.811, 7.521, 1.689], [2.328, 6.423, 1.988], [12.365, 8.101, 11.792], [13.38, 11.507, 11.127], [3.029, 12.406, 3.363], [11.019, 9.67, 6.441], [10.412, 12.745, 0.401], [10.28, 7.044, 10.784], [3.8, 2.533, 2.115], [13.251, 10.966, 1.647], [10.614, 8.016, 2.589], [5.11, 9.74, 7.566], [4.561, 7.146, 2.989], [2.048, 8.801, 10.343], [10.467, 5.321, 5.162], [2.594, 3.847, 5.99], [7.966, 7.636, 11.663], [2.457, 4.262, 0.834], [2.907, 8.851, 8.061], [8.188, 1.757, 11.849], [9.841, 7.332, 6.66], [12.676, 2.185, 4.637], [1.515, 1.753, 5.171], [11.806, 1.339, 11.464], [5.829, 7.751, 10.312], [11.3, 0.145, 3.921], [3.362, 6.684, 10.744], [4.415, 4.937, 7.608], [5.528, 0.548, 0.148], [4.744, 6.011, 5.218], [3.748, 13.243, 7.256], [11.169, 12.483, 8.535], [11.68, 11.197, 4.497], [7.704, 2.959, 4.187], [10.32, 4.766, 11.715], [10.248, 2.316, 7.915], [6.641, 9.783, 0.656], [10.036, 5.174, 0.717], [5.564, 0.099, 10.186]], "S": [[4.647, 9.307, 13.119], [12.035, 6.921, 4.135], [4.008, 4.018, 4.189], [1.526, 9.485, 6.436], [8.163, 2.581, 6.592], [3.408, 1.121, 13.067], [8.242, 9.65, 12.607], [2.06, 1.087, 3.03], [6.955, 5.5, 5.351], [8.504, 12.965, 1.847], [11.306, 0.423, 6.913], [2.249, 11.708, 1.205], [3.555, 12.967, 9.457], [12.255, 13.299, 1.839], [6.063, 12.556, 12.09], [4.162, 9.383, 3.198], [8.527, 3.822, 10.832], [5.69, 2.314, 10.368], [6.56, 6.253, 8.714], [10.375, 13.483, 10.37], [1.846, 10.662, 11.573], [6.287, 8.839, 5.903], [11.187, 7.25, 0.602], [1.654, 13.478, 6.51], [1.076, 5.555, 5.687], [6.24, 9.857, 9.474], [13.356, 11.738, 8.769], [10.639, 10.267, 2.633], [4.971, 1.421, 6.51], [9.889, 10.712, 8.116], [4.803, 11.552, 6.284], [2.863, 6.55, 8.383], [0.612, 3.843, 13.185], [1.489, 8.202, 0.88], [7.959, 12.732, 5.302], [0.264, 10.791, 3.892], [9.761, 3.875, 3.618]], "Se": [[5.317, 13.111, 2.386], [13.457, 8.018, 9.438], [7.61, 5.986, 13.477], [10.643, 6.192, 8.547], [11.455, 10.399, 11.775], [12.133, 3.523, 10.442], [10.419, 1.745, 13.349], [13.094, 3.609, 2.723], [11.872, 3.671, 6.447], [2.222, 3.081, 9.964], [8.507, 7.383, 3.431], [4.35, 4.686, 12.919], [6.924, 2.389, 0.414], [7.378, 13.015, 8.799], [0.302, 0.196, 11.873]]}}, "structure_relaxed_by_dft": {"cubic_cell_side_angstrom": 13.53, "positions_angstrom": {"Ge": [[13.246, 9.72, 7.684], [8.775, 0.46, 3.754], [7.116, 0.47, 6.754], [3.143, 9.637, 1.258], [7.595, 7.207, 7.013], [6.902, 11.146, 2.735], [0.397, 5.751, 3.656], [0.947, 4.919, 11.095], [3.942, 2.832, 11.621], [6.861, 7.413, 1.649], [2.298, 6.394, 2.078], [12.303, 8.126, 11.755], [13.43, 11.572, 11.214], [2.992, 12.445, 3.411], [11.029, 9.817, 6.549], [10.376, 12.794, 0.329], [10.243, 7.081, 10.645], [3.834, 2.547, 2.154], [13.218, 10.975, 1.74], [10.89, 8.081, 2.639], [5.12, 9.707, 7.581], [4.588, 7.106, 2.994], [2.076, 8.854, 10.409], [9.31, 5.286, 4.516], [2.525, 3.825, 6.023], [7.955, 7.569, 11.666], [2.483, 4.264, 0.866], [2.921, 8.885, 8.12], [8.276, 1.79, 11.915], [10.09, 7.345, 6.396], [12.565, 2.225, 4.619], [1.419, 1.768, 5.133], [11.844, 1.441, 11.514], [5.779, 7.661, 10.364], [11.26, 0.195, 3.835], [3.293, 6.65, 10.811], [4.444, 4.963, 7.665], [5.514, 0.504, 0.109], [4.851, 5.991, 5.228], [3.743, 13.222, 7.215], [11.285, 12.58, 8.638], [11.684, 11.329, 4.587], [7.276, 2.468, 4.029], [10.425, 4.842, 11.669], [10.303, 2.331, 7.812], [6.605, 9.682, 0.647], [10.317, 5.137, 0.707], [5.563, 0.067, 10.175]], "S": [[4.597, 9.257, 13.127], [12.34, 7.369, 4.197], [4.015, 3.978, 4.247], [1.578, 9.555, 6.468], [8.211, 2.373, 6.416], [3.411, 1.134, 13.034], [8.237, 9.593, 12.643], [2.047, 1.108, 2.989], [7.121, 5.389, 5.6], [8.497, 12.787, 1.802], [11.48, 0.427, 6.969], [2.246, 11.7, 1.251], [3.548, 12.947, 9.434], [12.222, 13.306, 1.777], [6.047, 12.501, 12.074], [4.19, 9.361, 3.222], [8.552, 3.895, 10.93], [5.747, 2.283, 10.373], [6.511, 6.163, 8.767], [10.43, 0.032, 10.439], [1.885, 10.699, 11.683], [6.139, 8.601, 5.935], [11.396, 7.287, 0.643], [1.643, 13.474, 6.457], [1.071, 5.602, 5.753], [6.296, 9.749, 9.475], [13.466, 11.815, 8.889], [10.681, 10.317, 2.685], [5.039, 1.342, 6.488], [9.991, 10.815, 8.291], [4.831, 11.507, 6.276], [2.85, 6.575, 8.428], [0.663, 3.898, 13.146], [1.488, 8.172, 0.918], [8.015, 12.498, 5.344], [0.292, 11.014, 3.984], [8.821, 3.75, 2.918]], "Se": [[5.302, 13.087, 2.353], [13.485, 8.097, 9.456], [7.74, 5.889, 13.518], [10.654, 6.197, 8.447], [11.514, 10.463, 11.914], [12.193, 3.567, 10.382], [10.458, 1.868, 13.423], [12.96, 3.734, 2.737], [11.565, 3.694, 6.171], [2.372, 3.216, 9.923], [8.598, 7.607, 3.4], [4.442, 4.702, 12.989], [6.942, 2.296, 0.478], [7.41, 12.947, 8.849], [0.33, 0.267, 11.951]]}}, "run_times": ["melt and quench on a learned NEP in LAMMPS, and an anneal on PET-MAD-S 1.6, 6 runs (100 atoms): 800 to 1,559 s each on 4 vCPUs (AMD EPYC, Intel Xeon).", "r²SCAN+rVV10 relaxation in VASP, 6 runs (100 atoms): 234 to 1,192 s each on 16 vCPUs (AMD EPYC, Intel Xeon).", "r²SCAN response to a field in VASP, 4 runs (100 atoms): 1,497 to 2,212 s each on 16 vCPUs (AMD EPYC, Intel Xeon).", "r²SCAN+rVV10 force constants in VASP, 4 runs (100 atoms): 414 to 851 s each on 16 vCPUs (AMD EPYC, Intel Xeon).", "r²SCAN+rVV10 elastic constants in VASP, 6 runs (100 atoms): 574 to 1,277 s each on 16 vCPUs (AMD EPYC, Intel Xeon).", "HSE06 levels in VASP, 4 runs (100 atoms): 125 to 356 s each on 16 vCPUs (AMD EPYC, Intel Xeon).", "r²SCAN optical spectrum in VASP, 4 runs (100 atoms): 404 to 460 s each on 16 vCPUs (AMD EPYC, Intel Xeon)."]}